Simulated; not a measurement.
{"formula": "Rb3MoF6", "space_group": "P2_1/c", "property": "relaxed structure and formation energy", "method": {"name": "r²SCAN+U (U = 2.7 eV on Mo)", "program": "dft", "known_error": "On oxides and halides with a U in our tests, it missed measured formation enthalpies by 0.03 eV per atom and volumes by 1% on average. Its competing phases and elements may have used any of our builds. Put on one zero, their energies agreed within 0.13 meV per atom in nine of ten, but about one magnetic run in fifty ended in another state."}, "notes": ["A learned potential took the relaxation's first steps, and DFT finished it. No distortion of lower symmetry was looked for, except any that an order of spins or orbitals brings, so the crystal may be unstable against one.", "The hull is built from a list of measured and predicted phases of these elements, in the same method. Most of those were relaxed by a learned potential and then loosely by DFT, which in a few left the potential's cell as it was.", "The energies of the metals with a U, and of O₂, F₂ and Cl₂, each have a shift that is fitted to measured formation enthalpies.", "In our tests on fluorides of Cr and Co, the method favoured the metal's higher valence by about 0.2 eV per metal atom, which bears on the energy above the hull.", "A label such as Rb1 counts that element's sites, in the structure's order.", "The formation energy is relative to bcc Rb, Mo's fitted energy and F₂'s fitted energy.", "The gap in r²SCAN+U may be too narrow, but a U on Mo or W can also open a gap in a crystal that is really a metal.", "r²SCAN+U can choose the wrong magnetic order, or give one to a crystal that really has none."], "caution": "Some of these results are doubtful; see the notes after them.", "structure": {"cell": {"a": 6.426, "b": 6.676, "c": 11.18, "beta": 125.03}, "sites": [["Rb", "2a", 0, 0, 0], ["Rb", "4e", 0.2335, 0.0501, 0.7487], ["Mo", "2d", 0.5, 0, 0.5], ["F", "4e", 0.1979, 0.1738, 0.4578], ["F", "4e", 0.2745, 0.746, 0.4408], ["F", "4e", 0.3814, 0.0428, 0.2863]], "relaxed_in": "r²SCAN+U (U = 2.7 eV on Mo)", "before_relaxation": {"source": "a calculated one from the Alexandria database", "space_group": "P2_1/c", "cell": {"a": 6.549, "b": 6.787, "c": 11.382, "beta": 124.95}, "sites": [["Rb", "2a", 0, 0, 0], ["Rb", "4e", 0.2336, 0.0476, 0.7473], ["Mo", "2d", 0.5, 0, 0.5], ["F", "4e", 0.1965, 0.1728, 0.4584], ["F", "4e", 0.274, 0.7456, 0.4391], ["F", "4e", 0.3824, 0.0456, 0.2865]]}}, "values": {"formation_energy_eV_per_atom": -2.983, "energy_above_hull_meV_per_atom": 0, "band_gap_eV": 3.98, "gap_is_direct": false, "least_direct_gap_eV": 4.0, "density_g_per_cm3": 3.94, "volume_Å3_per_atom": 19.64, "magnetic_order": "ferromagnetic", "kind_of_order_is_decided_in_this_method": false, "net_moment_μB_per_formula_unit": 3.0, "dimensions_of_bonding": 3, "is_polar": false, "nearest_neighbours_Å": {"Mo–F": 2.07, "Rb–F": 2.7}, "neighbours": {"Rb1": "6 F (2 at 2.70, 2 at 2.71 and 2 at 2.75 Å) [RbF₆ octahedron, angles 86 to 94°]", "Rb2": "8 F at 2.79 to 3.34 Å [1 more F at 3.79 Å]", "Mo": "6 F (4 at 2.07 and 2 at 2.08 Å) [MoF₆ octahedron]", "F1": "1 Mo at 2.07 Å and 4 Rb at 2.70 to 3.23 Å", "F2": "1 Mo at 2.08 Å and 4 Rb at 2.75 to 3.34 Å", "F3": "1 Mo at 2.07 Å and 3 Rb (1 at 2.71, 1 at 2.79 and 1 at 2.83 Å)"}, "shortest_distances_of_other_pairs_Å": {"Rb–Rb": 3.77, "Rb–Mo": 3.79}, "lowest_mixture_of_other_formulas": [{"formula": "Rb2MoF5", "space_group": "Pnma", "share_of_atoms": 0.8, "formation_energy_eV_per_atom": -2.977, "structure_is_from": "Alexandria"}, {"formula": "RbF", "space_group": "Fm-3m", "share_of_atoms": 0.2, "formation_energy_eV_per_atom": -2.881, "structure_is_from": "the Materials Project"}], "energy_above_that_mixture_meV_per_atom": -26}, "notes_on_the_results": {"notes": ["The lowest orders that were compared lie within 1 meV per magnetic atom of each other, so in this method the crystal would order only below about 10 K, if at all, unless other pairs of spins couple more strongly.", "Another structure of this formula, one from the Materials Project in space group Fm-3m, lies 35 meV per atom above the crystal.", "The relaxed crystal is itself among the listed phases, one from Alexandria.", "The magnetic order is undecided, since the lowest states are too close to rank with confidence.", "The gap depends on the order: in r²SCAN+U and on the same k-points, another state, with opposed spins and no net moment, has a gap that is 0.09 eV wider.", "Occupations of the d shells' natural orbitals, out of 1 for each spin, with U = 2.7 eV on Mo: Mo, majority 0.99 × 2, 0.98, 0.23 × 2 and minority 0.20 × 2, 0.09 × 3.", "The band gap is indirect, from the zone-boundary point k = (0.5, 0, 0) to Γ. Both edges of the gap belong to the majority spin. The least direct gap within one spin lies at Γ. Here k is in the reciprocal axes of the conventional cell."]}, "run_times": {"relaxation_and_ground_state": ["The learned potential PET-MAD, first guess at the structure, which DFT may not use (20 atoms): 15 s on 4 vCPUs (Intel Xeon).", "r²SCAN+U single point, 5 runs (20 atoms, 24 k-points): from 14 s (spin-polarised) to 24 s (spin-polarised, light settings) on 4 vCPUs, summing to 97 s.", "r²SCAN+U single point, 11 runs (spin-polarised): from 13 s (40 atoms, 12 k-points, light settings) to 50 s (40 atoms, 50 k-points) on 16 vCPUs, summing to 4.2 min.", "r²SCAN+U relaxation (20 atoms, 24 k-points, spin-polarised, 5 steps): 14 s on 16 vCPUs (Intel Xeon).", "r²SCAN+U single point with band energies, 2 runs (20 atoms, 100 k-points, spin-polarised): 31 s (bands at 35 k-points) and 64 s (bands at 79 k-points) on 16 vCPUs (Intel Xeon).", "Together these used 1.7 vCPU-hours."]}}